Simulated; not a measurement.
{"formula": "Pb2CuNpO6", "space_group": "C2/m", "property": "relaxed structure and formation energy", "method": {"name": "r²SCAN", "program": "dft", "known_error": "On compounds of Pa to Cm in our tests, with or without rVV10, it missed over 50 measured formation enthalpies by 0.07 to 0.08 eV per atom and 147 volumes by 2.2% on average."}, "notes": ["A learned potential took the relaxation's first steps, and DFT finished it. No distortion of lower symmetry was looked for, except any that an order of spins or orbitals brings, so the crystal may be unstable against one.", "The values with spin–orbit coupling rest on a further run, with no atom moved and the spins started along c. All the others leave it out. With Pa to Cm we haven't tested the coupling's effect on the formation energy against measurement, and it can differ much between functionals and between programs.", "The hull is built from a list of measured and predicted phases of these elements, in the same method. Most of those were relaxed by a learned potential and then loosely by DFT, which in a few left the potential's cell as it was.", "In our tests the cohesive energies of 22 transition metals missed by 0.4 eV per atom on average, and a compound carries its elements' errors in proportion.", "In our tests the cohesive energies of Th to Cm missed by up to 1 eV per atom.", "Without spin–orbit coupling, which lowers free atoms of Tl, Pb, Bi and Po, the cohesive energy is too high.", "A label such as O1 counts that element's sites, in the structure's order.", "The formation energy is relative to fcc Pb, fcc Cu, α-Np and O₂ molecules.", "Our list of phases has no other structure of this formula, so none was compared.", "r²SCAN binds monovalent Cu in oxides too weakly against divalent Cu and the metal, by about 0.1 eV for each Cu atom in our test against measurement. So it makes Cu₂O unstable against CuO and Cu, though the real one is stable.", "A partly filled 5f shell has several states in r²SCAN, and a calculation can end in one that is up to 0.1 eV per atom above the lowest, with another gap and another ranking of the magnetic orders.", "The moments on neptunium are the spins alone, without the orbital moment, which opposes the spin and is usually as large or larger. The real moments on neptunium, and their order, may be quite different, or they may vanish.", "Neptunium has no stable isotope, so this crystal is radioactive.", "Its gap is called direct or indirect in the zone of the magnetic cell, which is twice as large as the crystal's primitive cell and folds its bands. r²SCAN puts the filled 5f levels of neptunium too high and the empty ones too low, so the real gap may be much wider than r²SCAN's, as it was by 1.5 to 2 eV in our tests of three dioxides.", "r²SCAN can choose the wrong magnetic order, or give one to a crystal that really has none."], "values": {"formation_energy_eV_per_atom": -1.857, "energy_above_hull_meV_per_atom": 52, "cohesive_energy_eV_per_atom": 4.95, "band_gap_eV": 1.18, "gap_is_direct": false, "least_direct_gap_eV": 1.38, "density_g_per_cm3": 9.45, "volume_Å3_per_atom": 14.24, "magnetic_order": "antiferromagnetic", "kind_of_order_is_decided_in_this_method": true, "net_moment_μB_per_formula_unit": 0.0, "formation_energy_with_spin_orbit_eV_per_atom": -1.817, "band_gap_with_spin_orbit_eV": 1.08, "dimensions_of_bonding": 3, "is_polar": false, "nearest_neighbours_Å": {"Np–O": 1.92, "Cu–O": 1.97, "Pb–O": 2.53}, "neighbours": {"Pb": "7 O at 2.53 to 2.93 Å [1 more O at 3.15 Å]", "Cu": "6 O (4 at 1.97 and 2 at 2.57 Å)", "Np": "6 O (2 at 1.92 and 4 at 2.16 Å, the nearest two 180° apart) [NpO₆ octahedron, uneven bonds, angles 85 to 95°]", "O1": "1 Np at 1.92 Å, 1 Cu at 2.57 Å and 3 Pb (1 at 2.63 and 2 at 2.93 Å)", "O2": "1 Cu at 1.97 Å, 1 Np at 2.16 Å and 2 Pb at 2.53 and 2.56 Å"}, "shortest_distances_of_other_pairs_Å": {"Pb–Cu": 3.43, "Pb–Np": 3.46, "Pb–Pb": 3.73}, "lowest_mixture_of_other_formulas": [{"formula": "PbNpO4", "space_group": "Pbcm", "share_of_atoms": 0.6, "formation_energy_eV_per_atom": -2.509, "structure_is_by_analogy": true}, {"formula": "CuO", "space_group": "C2/c", "share_of_atoms": 0.2, "formation_energy_eV_per_atom": -0.771, "structure_is_from": "the Materials Project"}, {"formula": "PbO", "space_group": "P4/nmm", "share_of_atoms": 0.2, "formation_energy_eV_per_atom": -1.248, "structure_is_from": "the Materials Project"}], "energy_above_that_mixture_meV_per_atom": 52}, "structure": {"cell": {"a": 10.346, "b": 5.649, "c": 5.75, "beta": 122.03}, "sites": [["Pb", "4i", 0.2557, 0, 0.7939], ["Cu", "2a", 0, 0, 0], ["Np", "2d", 0, 0.5, 0.5], ["O", "4i", 0.2864, 0, 0.3684], ["O", "8j", 0.0526, 0.2406, 0.8153]], "relaxed_in": "r²SCAN", "before_relaxation": {"source": "a calculated one from the Alexandria database", "space_group": "C2/m", "cell": {"a": 10.812, "b": 5.671, "c": 5.696, "beta": 121.15}, "sites": [["Pb", "4i", 0.2531, 0, 0.7922], ["Cu", "2a", 0, 0, 0], ["Np", "2d", 0, 0.5, 0.5], ["O", "4i", 0.2963, 0, 0.3901], ["O", "8j", 0.0572, 0.2419, 0.8189]]}}, "notes_on_the_results": {"notes": ["Through its 7 O, Pb shares edges with 4 Pb, 3 Cu and 3 Np, and corners with 2 Pb, 1 Cu and 1 Np. Through its 6 O, Cu shares edges with 6 Pb, and corners with 2 Pb and 6 Np. Through its 6 O, Np shares edges with 6 Pb, and corners with 2 Pb and 6 Cu."]}, "run_times": {"relaxation_and_ground_state": ["The learned potential PET-OMat, first guess at the structure, which DFT may not use (10 atoms): 7 s on 4 vCPUs (Intel Xeon).", "r²SCAN single point, 13 runs: from 12 s (10 atoms, 48 k-points, light settings) to 64 s (20 atoms, 24 k-points, spin-polarised, light settings) on 4 vCPUs (Intel Xeon), summing to 8.0 min.", "r²SCAN single point, 12 runs (spin-polarised): from 10 s (10 atoms, 48 k-points, light settings) to 85 s (20 atoms, 24 k-points, light settings) on 16 vCPUs (Intel Xeon), summing to 6.1 min.", "r²SCAN relaxation, 2 runs (10 atoms, 4×4×4 k-mesh, spin-polarised): 14 s (2 steps) and 99 s (14 steps) on 16 vCPUs (Intel Xeon).", "r²SCAN single point with band energies, 4 runs (20 atoms, spin-polarised): from 19 s (24 k-points, bands at 13 k-points) to 1.9 min (150 k-points, bands at 98 k-points) on 16 vCPUs (Intel Xeon), summing to 5.0 min.", "r²SCAN+SOC single point with band energies (20 atoms, 24 k-points, bands at 13 k-points): 1.9 min on 16 vCPUs (Intel Xeon).", "Together these used 4.5 vCPU-hours."]}}